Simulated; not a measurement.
{"material": "amorphous Ti₀.₇Zr₀.₃O₂ on 4H-SiC", "family": "amorphous insulators on GaN and silicon carbide", "design": {"channel": "4H-SiC", "host": "Ti", "guest": "Zr", "share": 0.3, "nitrogen": 0}, "what": "one periodic stack of amorphous Ti₀.₇Zr₀.₃O₂ and 4H-SiC(0001), with two interfaces", "formula": "Ti23Zr10C120H24O78Si120", "method": "Quenched from the melt with the learned potential PET-MAD, and partly relaxed in r²SCAN with the channel's inner planes held. The barriers use this stack's line-up, HSE06 edges for the channel, and dielectric-dependent PBE0 edges for the vibrating glass. The channel is two mirrored halves, whose backs are capped with hydrogen and face each other across a gap.", "check_against_measurements": {"summary": "Barriers for holes were compared with 18 photoemission values from three groups, mostly of simple oxides on GaN. A change of insulator within one group's values was 0.63 eV off, against 1.03 eV for predicting no change, but among the metal oxides alone it was hardly better than predicting no change. Barriers for electrons failed the same check (1.6 eV off, no better than no change), and oxynitrides, the interface's own dipole and the other properties are unchecked.", "properties": {"barrier for holes": {"bar": "missed, with an error in a change of 0.63 eV, where 0.5 was allowed and predicting no change gives 1.03", "least_change_taken_as_resolved": "0.65 eV"}}, "failed": {"barrier for electrons": "an error in a change of 1.63 eV, against a bar of 0.50 and 1.60 for predicting no change"}}, "known_limit": "Against 12 measured cases on GaN and SiC, ten of this method's conduction edges were within about 0.8 eV, as often high as low. MgO's was about 3 eV too low, and that of an oxide of Al and Ti 1.5 eV too high. So a change in the barrier for electrons between insulators was no better than predicting none.", "caveats": ["By our own rule, a cell is partly crystallised if its cations' strongest Bragg peak is over half a perfect crystal's. Glassy ones have 0.15 to 0.4 of it, and some lie between.", "The hybrid's gaps of these glasses can miss those of real films by about 2 eV either way. Silica's is 9.9 eV against a measured 8.9 (Afanas'ev and Stesmans, 2000), and MgO's barriers on GaN are 2.3 eV for holes and 0.1 for electrons, against a measured 1.2 and 2.8 (Supardan and colleagues, 2019)."], "quench_ps": 13.8, "partly_crystallised": false, "strongest_bragg_peak_of_the_cations": 0.317, "barriers_ev": {"electrons": -0.411, "holes": 1.882}, "r2scan_gap_at_one_k_point_ev": 1.656, "largest_force_left_ev_angstrom": 0.132, "structure_from_learned_potential": {"lattice_angstrom": [[9.228, 5.328, 0.0], [-9.228, 5.328, 0.0], [0.0, 0.0, 45.089]], "sites_fractional": [["Si", 0.9997, 0.4974, 0.61], ["Si", 0.1625, 0.8339, 0.607], ["Si", 0.9986, 0.0006, 0.606], ["Si", 0.1686, 0.3337, 0.6083], ["Si", 0.3284, 0.6642, 0.6108], ["Si", 0.3354, 0.168, 0.606], ["Si", 0.5022, 0.4992, 0.6086], ["Si", 0.6665, 0.8369, 0.6075], ["Si", 0.4938, 0.9989, 0.609], ["Si", 0.6706, 0.3372, 0.6093], ["Si", 0.832, 0.6666, 0.6066], ["Si", 0.835, 0.1685, 0.6059], ["C", 0.1641, 0.6657, 0.5953], ["C", 0.3302, 0.9989, 0.593], ["C", 0.1669, 0.1673, 0.5935], ["C", 0.3353, 0.5016, 0.5949], ["C", 0.4963, 0.8318, 0.5956], ["C", 0.5037, 0.335, 0.5937], ["C", 0.6653, 0.6682, 0.5943], ["C", 0.8324, 0.0011, 0.5926], ["C", 0.6649, 0.1667, 0.595], ["C", 0.8361, 0.5009, 0.5942], ["C", 0.9973, 0.8334, 0.5929], ["C", 0.0024, 0.3354, 0.5939], ["Si", 0.166, 0.6659, 0.5527], ["Si", 0.3328, 0.9996, 0.5517], ["Si", 0.1666, 0.167, 0.5518], ["Si", 0.3339, 0.5006, 0.5527], ["Si", 0.4987, 0.8326, 0.5528], ["Si", 0.5011, 0.3339, 0.552], ["Si", 0.6659, 0.6667, 0.5521], ["Si", 0.8329, 0.0001, 0.5513], ["Si", 0.6658, 0.1667, 0.5525], ["Si", 0.8342, 0.4999, 0.5523], ["Si", 0.9996, 0.8332, 0.5515], ["Si", 0.0008, 0.3343, 0.552], ["C", 0.1667, 0.5, 0.5381], ["C", 0.3333, 0.8333, 0.5381], ["C", 0.1667, 1.0, 0.5381], ["C", 0.3333, 0.3333, 0.5381], ["C", 0.5, 0.6667, 0.5381], ["C", 0.5, 0.1667, 0.5381], ["C", 0.6667, 0.5, 0.5381], ["C", 0.8333, 0.8333, 0.5381], ["C", 0.6667, 1.0, 0.5381], ["C", 0.8333, 0.3333, 0.5381], ["C", 0.0, 0.6667, 0.5381], ["C", 0.0, 0.1667, 0.5381], ["Si", 0.1667, 0.5, 0.4961], ["Si", 0.3333, 0.8333, 0.4961], ["Si", 0.1667, 1.0, 0.4961], ["Si", 0.3333, 0.3333, 0.4961], ["Si", 0.5, 0.6667, 0.4961], ["Si", 0.5, 0.1667, 0.4961], ["Si", 0.6667, 0.5, 0.4961], ["Si", 0.8333, 0.8333, 0.4961], ["Si", 0.6667, 1.0, 0.4961], ["Si", 0.8333, 0.3333, 0.4961], ["Si", 0.0, 0.6667, 0.4961], ["Si", 0.0, 0.1667, 0.4961], ["C", 0.1667, 0.6667, 0.4821], ["C", 0.3333, 0.0, 0.4821], ["C", 0.1667, 0.1667, 0.4821], ["C", 0.3333, 0.5, 0.4821], ["C", 0.5, 0.8333, 0.4821], ["C", 0.5, 0.3333, 0.4821], ["C", 0.6667, 0.6667, 0.4821], ["C", 0.8333, 0.0, 0.4821], ["C", 0.6667, 0.1667, 0.4821], ["C", 0.8333, 0.5, 0.4821], ["C", 0.0, 0.8333, 0.4821], ["C", 0.0, 0.3333, 0.4821], ["Si", 0.1667, 0.6667, 0.4402], ["Si", 0.3333, 0.0, 0.4402], ["Si", 0.1667, 0.1667, 0.4402], ["Si", 0.3333, 0.5, 0.4402], ["Si", 0.5, 0.8333, 0.4402], ["Si", 0.5, 0.3333, 0.4402], ["Si", 0.6667, 0.6667, 0.4402], ["Si", 0.8333, 0.0, 0.4402], ["Si", 0.6667, 0.1667, 0.4402], ["Si", 0.8333, 0.5, 0.4402], ["Si", 0.0, 0.8333, 0.4402], ["Si", 0.0, 0.3333, 0.4402], ["C", 1.0, 0.5, 0.4264], ["C", 0.1667, 0.8333, 0.4264], ["C", 0.0, 0.0, 0.4264], ["C", 0.1667, 0.3333, 0.4264], ["C", 0.3333, 0.6667, 0.4264], ["C", 0.3333, 0.1667, 0.4264], ["C", 0.5, 0.5, 0.4264], ["C", 0.6667, 0.8333, 0.4264], ["C", 0.5, 1.0, 0.4264], ["C", 0.6667, 0.3333, 0.4264], ["C", 0.8333, 0.6667, 0.4264], ["C", 0.8333, 0.1667, 0.4264], ["Si", 1.0, 0.5, 0.3844], ["Si", 0.1667, 0.8333, 0.3844], ["Si", 0.0, 0.0, 0.3844], ["Si", 0.1667, 0.3333, 0.3844], ["Si", 0.3333, 0.6667, 0.3844], ["Si", 0.3333, 0.1667, 0.3844], ["Si", 0.5, 0.5, 0.3844], ["Si", 0.6667, 0.8333, 0.3844], ["Si", 0.5, 1.0, 0.3844], ["Si", 0.6667, 0.3333, 0.3844], ["Si", 0.8333, 0.6667, 0.3844], ["Si", 0.8333, 0.1667, 0.3844], ["C", 0.1667, 0.6667, 0.3704], ["C", 0.3333, 0.0, 0.3704], ["C", 0.1667, 0.1667, 0.3704], ["C", 0.3333, 0.5, 0.3704], ["C", 0.5, 0.8333, 0.3704], ["C", 0.5, 0.3333, 0.3704], ["C", 0.6667, 0.6667, 0.3704], ["C", 0.8333, 0.0, 0.3704], ["C", 0.6667, 0.1667, 0.3704], ["C", 0.8333, 0.5, 0.3704], ["C", 0.0, 0.8333, 0.3704], ["C", 0.0, 0.3333, 0.3704], ["H", 0.1667, 0.6667, 0.3467], ["H", 0.3333, 0.0, 0.3467], ["H", 0.1667, 0.1667, 0.3467], ["H", 0.3333, 0.5, 0.3467], ["H", 0.5, 0.8333, 0.3467], ["H", 0.5, 0.3333, 0.3467], ["H", 0.6667, 0.6667, 0.3467], ["H", 0.8333, 0.0, 0.3467], ["H", 0.6667, 0.1667, 0.3467], ["H", 0.8333, 0.5, 0.3467], ["H", 0.0, 0.8333, 0.3467], ["H", 0.0, 0.3333, 0.3467], ["Si", 0.0017, 0.5029, 0.9981], ["Si", 0.1623, 0.8343, 0.0004], ["Si", 0.9954, 0.0039, 0.0008], ["Si", 0.1642, 0.3371, 0.9988], ["Si", 0.3332, 0.6667, 1.0], ["Si", 0.3327, 0.1694, 0.999], ["Si", 0.5, 0.505, 0.9998], ["Si", 0.6637, 0.8371, 0.0009], ["Si", 0.4959, 0.0006, 0.0007], ["Si", 0.6639, 0.341, 0.9973], ["Si", 0.832, 0.6759, 1.0], ["Si", 0.8249, 0.167, 0.9988], ["C", 0.1664, 0.6681, 0.0134], ["C", 0.3296, 0.0014, 0.0137], ["C", 0.1656, 0.1702, 0.0127], ["C", 0.3318, 0.5006, 0.014], ["C", 0.4968, 0.8341, 0.0144], ["C", 0.4987, 0.3374, 0.0132], ["C", 0.6648, 0.6705, 0.0145], ["C", 0.8291, 0.0037, 0.0145], ["C", 0.6622, 0.1724, 0.0131], ["C", 0.8338, 0.5055, 0.0116], ["C", 0.9983, 0.8378, 0.0145], ["C", 0.9954, 0.3336, 0.0127], ["Si", 0.1666, 0.6666, 0.0555], ["Si", 0.3327, 0.0003, 0.0556], ["Si", 0.1668, 0.1677, 0.0552], ["Si", 0.3331, 0.4998, 0.0557], ["Si", 0.4994, 0.8332, 0.056], ["Si", 0.5001, 0.334, 0.0553], ["Si", 0.6663, 0.6672, 0.056], ["Si", 0.8325, 0.0009, 0.056], ["Si", 0.6661, 0.1684, 0.0553], ["Si", 0.8334, 0.5006, 0.0548], ["Si", 0.9995, 0.8339, 0.056], ["Si", 0.999, 0.3333, 0.0551], ["C", 0.1667, 0.5, 0.0697], ["C", 0.3333, 0.8333, 0.0697], ["C", 0.1667, 1.0, 0.0697], ["C", 0.3333, 0.3333, 0.0697], ["C", 0.5, 0.6667, 0.0697], ["C", 0.5, 0.1667, 0.0697], ["C", 0.6667, 0.5, 0.0697], ["C", 0.8333, 0.8333, 0.0697], ["C", 0.6667, 1.0, 0.0697], ["C", 0.8333, 0.3333, 0.0697], ["C", 0.0, 0.6667, 0.0697], ["C", 0.0, 0.1667, 0.0697], ["Si", 0.1667, 0.5, 0.1117], ["Si", 0.3333, 0.8333, 0.1117], ["Si", 0.1667, 1.0, 0.1117], ["Si", 0.3333, 0.3333, 0.1117], ["Si", 0.5, 0.6667, 0.1117], ["Si", 0.5, 0.1667, 0.1117], ["Si", 0.6667, 0.5, 0.1117], ["Si", 0.8333, 0.8333, 0.1117], ["Si", 0.6667, 1.0, 0.1117], ["Si", 0.8333, 0.3333, 0.1117], ["Si", 0.0, 0.6667, 0.1117], ["Si", 0.0, 0.1667, 0.1117], ["C", 0.1667, 0.6667, 0.1257], ["C", 0.3333, 0.0, 0.1257], ["C", 0.1667, 0.1667, 0.1257], ["C", 0.3333, 0.5, 0.1257], ["C", 0.5, 0.8333, 0.1257], ["C", 0.5, 0.3333, 0.1257], ["C", 0.6667, 0.6667, 0.1257], ["C", 0.8333, 0.0, 0.1257], ["C", 0.6667, 0.1667, 0.1257], ["C", 0.8333, 0.5, 0.1257], ["C", 0.0, 0.8333, 0.1257], ["C", 0.0, 0.3333, 0.1257], ["Si", 0.1667, 0.6667, 0.1675], ["Si", 0.3333, 0.0, 0.1675], ["Si", 0.1667, 0.1667, 0.1675], ["Si", 0.3333, 0.5, 0.1675], ["Si", 0.5, 0.8333, 0.1675], ["Si", 0.5, 0.3333, 0.1675], ["Si", 0.6667, 0.6667, 0.1675], ["Si", 0.8333, 0.0, 0.1675], ["Si", 0.6667, 0.1667, 0.1675], ["Si", 0.8333, 0.5, 0.1675], ["Si", 0.0, 0.8333, 0.1675], ["Si", 0.0, 0.3333, 0.1675], ["C", 1.0, 0.5, 0.1814], ["C", 0.1667, 0.8333, 0.1814], ["C", 0.0, 0.0, 0.1814], ["C", 0.1667, 0.3333, 0.1814], ["C", 0.3333, 0.6667, 0.1814], ["C", 0.3333, 0.1667, 0.1814], ["C", 0.5, 0.5, 0.1814], ["C", 0.6667, 0.8333, 0.1814], ["C", 0.5, 1.0, 0.1814], ["C", 0.6667, 0.3333, 0.1814], ["C", 0.8333, 0.6667, 0.1814], ["C", 0.8333, 0.1667, 0.1814], ["Si", 1.0, 0.5, 0.2234], ["Si", 0.1667, 0.8333, 0.2234], ["Si", 0.0, 0.0, 0.2234], ["Si", 0.1667, 0.3333, 0.2234], ["Si", 0.3333, 0.6667, 0.2234], ["Si", 0.3333, 0.1667, 0.2234], ["Si", 0.5, 0.5, 0.2234], ["Si", 0.6667, 0.8333, 0.2234], ["Si", 0.5, 1.0, 0.2234], ["Si", 0.6667, 0.3333, 0.2234], ["Si", 0.8333, 0.6667, 0.2234], ["Si", 0.8333, 0.1667, 0.2234], ["C", 0.1667, 0.6667, 0.2374], ["C", 0.3333, 0.0, 0.2374], ["C", 0.1667, 0.1667, 0.2374], ["C", 0.3333, 0.5, 0.2374], ["C", 0.5, 0.8333, 0.2374], ["C", 0.5, 0.3333, 0.2374], ["C", 0.6667, 0.6667, 0.2374], ["C", 0.8333, 0.0, 0.2374], ["C", 0.6667, 0.1667, 0.2374], ["C", 0.8333, 0.5, 0.2374], ["C", 0.0, 0.8333, 0.2374], ["C", 0.0, 0.3333, 0.2374], ["H", 0.1667, 0.6667, 0.2611], ["H", 0.3333, 0.0, 0.2611], ["H", 0.1667, 0.1667, 0.2611], ["H", 0.3333, 0.5, 0.2611], ["H", 0.5, 0.8333, 0.2611], ["H", 0.5, 0.3333, 0.2611], ["H", 0.6667, 0.6667, 0.2611], ["H", 0.8333, 0.0, 0.2611], ["H", 0.6667, 0.1667, 0.2611], ["H", 0.8333, 0.5, 0.2611], ["H", 0.0, 0.8333, 0.2611], ["H", 0.0, 0.3333, 0.2611], ["O", 0.4627, 0.0632, 0.7047], ["Zr", 0.5247, 0.0042, 0.8267], ["O", 0.8478, 0.17, 0.6425], ["Zr", 0.3362, 0.3394, 0.6732], ["O", 0.9625, 0.5534, 0.7586], ["Ti", 0.856, 0.3181, 0.6748], ["O", 0.6711, 0.6995, 0.9177], ["O", 0.2614, 0.0638, 0.7476], ["O", 0.0711, 0.3657, 0.9041], ["O", 0.1911, 0.6744, 0.9166], ["O", 0.6894, 0.1945, 0.8158], ["O", 0.1371, 0.8784, 0.6966], ["Zr", 0.8198, 0.3467, 0.7894], ["O", 0.9653, 0.8403, 0.7445], ["O", 0.3404, 0.1721, 0.6423], ["O", 0.5145, 0.5248, 0.9632], ["Zr", 0.2111, 0.3475, 0.8798], ["Zr", 0.3221, 0.0117, 0.672], ["O", 0.3418, 0.5133, 0.9131], ["O", 0.9017, 0.907, 0.6922], ["O", 0.3402, 0.6508, 0.9634], ["O", 0.9746, 0.1424, 0.8118], ["O", 0.9717, 0.9979, 0.965], ["O", 0.4971, 0.3086, 0.7636], ["O", 0.7108, 0.2101, 0.7508], ["O", 0.7465, 0.3633, 0.6985], ["O", 0.5346, 0.5851, 0.8035], ["O", 0.1239, 0.002, 0.8021], ["Ti", 0.6432, 0.0264, 0.9379], ["O", 0.5818, 0.4069, 0.9088], ["O", 0.5117, 0.4863, 0.6449], ["O", 0.2105, 0.5458, 0.7773], ["O", 0.9786, 0.3077, 0.7643], ["O", 0.7972, 0.9146, 0.8542], ["Ti", 0.9721, 0.9954, 0.8337], ["O", 0.9983, 0.4769, 0.6472], ["O", 0.2928, 0.2057, 0.8994], ["O", 0.1633, 0.3552, 0.9627], ["O", 0.6599, 0.8408, 0.9641], ["O", 0.0313, 0.1276, 0.7325], ["Ti", 0.7708, 0.7659, 0.7234], ["O", 0.8408, 0.8087, 0.8083], ["O", 0.8293, 0.667, 0.6429], ["O", 0.252, 0.2985, 0.7876], ["O", 0.244, 0.9245, 0.9072], ["O", 0.3046, 0.6507, 0.6468], ["Zr", 0.924, 0.7149, 0.7808], ["O", 0.9946, 0.4297, 0.8154], ["Ti", 0.2977, 0.1559, 0.7826], ["Zr", 0.567, 0.2421, 0.7255], ["Ti", 0.0811, 0.7508, 0.928], ["O", 0.4968, 0.9927, 0.9647], ["O", 0.0681, 0.7221, 0.8117], ["Zr", 0.192, 0.6205, 0.8202], ["O", 0.3443, 0.1721, 0.9631], ["O", 0.7813, 0.9811, 0.915], ["O", 0.6037, 0.8827, 0.8083], ["Ti", 0.3528, 0.8407, 0.8875], ["O", 0.0227, 0.5093, 0.9617], ["O", 0.1805, 0.3359, 0.6443], ["O", 0.1919, 0.6382, 0.7126], ["O", 0.8766, 0.6409, 0.6945], ["Ti", 0.1094, 0.0173, 0.7232], ["O", 0.0781, 0.9062, 0.8545], ["O", 0.8906, 0.5995, 0.9167], ["O", 0.7948, 0.1508, 0.9628], ["O", 0.7969, 0.1164, 0.6935], ["O", 0.6495, 0.6474, 0.6948], ["Ti", 0.8377, 0.8766, 0.9385], ["O", 0.2605, 0.6981, 0.8617], ["Ti", 0.0937, 0.511, 0.7444], ["O", 0.9839, 0.9935, 0.6424], ["O", 0.2372, 0.1429, 0.6926], ["Ti", 0.6518, 0.7614, 0.8235], ["Ti", 0.1872, 0.5391, 0.6796], ["O", 0.4969, 0.8175, 0.9151], ["Ti", 0.1405, 0.0134, 0.8895], ["O", 0.0782, 0.1334, 0.8662], ["Ti", 0.7179, 0.538, 0.933], ["Ti", 0.5954, 0.4919, 0.7809], ["Ti", 0.6903, 0.5122, 0.6765], ["Ti", 0.9784, 0.7972, 0.6718], ["O", 0.5575, 0.6845, 0.8598], ["O", 0.5198, 0.368, 0.6964], ["O", 0.3912, 0.0975, 0.808], ["Zr", 0.4635, 0.2139, 0.9265], ["O", 0.6945, 0.3568, 0.6453], ["O", 0.0055, 0.3841, 0.7007], ["O", 0.7141, 0.6227, 0.7539], ["O", 0.993, 0.8896, 0.914], ["O", 0.4666, 0.9951, 0.6443], ["O", 0.209, 0.4249, 0.838], ["Ti", 0.8335, 0.0028, 0.6645], ["Ti", 0.4817, 0.6466, 0.937], ["O", 0.1483, 0.8417, 0.6434], ["O", 0.6848, 0.8645, 0.6442], ["Ti", 0.6464, 0.8392, 0.8837], ["O", 0.3306, 0.8356, 0.8085], ["O", 0.7296, 0.8999, 0.7381], ["Zr", 0.8407, 0.1172, 0.737], ["O", 0.6568, 0.3599, 0.9606], ["O", 0.354, 0.9793, 0.8572], ["O", 0.755, 0.4992, 0.7983], ["O", 0.2928, 0.4703, 0.6959], ["Ti", 0.1058, 0.325, 0.8006], ["O", 0.5784, 0.1182, 0.9141], ["Ti", 0.2191, 0.92, 0.8247], ["O", 0.5529, 0.9328, 0.8673], ["O", 0.8261, 0.6963, 0.9638], ["O", 0.1446, 0.8238, 0.9645], ["Ti", 0.1528, 0.4852, 0.9365]]}, "structure_after_r2scan": {"lattice_angstrom": [[9.228, 5.328, 0.0], [-9.228, 5.328, 0.0], [0.0, 0.0, 45.089]], "sites_fractional": [["Si", 0.9999, 0.4944, 0.6098], ["Si", 0.164, 0.8319, 0.6068], ["Si", 0.0006, 0.9999, 0.6058], ["Si", 0.1707, 0.3325, 0.609], ["Si", 0.3305, 0.663, 0.6109], ["Si", 0.3363, 0.1653, 0.6059], ["Si", 0.5027, 0.4969, 0.6087], ["Si", 0.6678, 0.8345, 0.6078], ["Si", 0.4964, 0.9977, 0.6086], ["Si", 0.6696, 0.3369, 0.6085], ["Si", 0.8336, 0.6654, 0.6066], ["Si", 0.8356, 0.1661, 0.6064], ["C", 0.1653, 0.6636, 0.5955], ["C", 0.3318, 0.9971, 0.593], ["C", 0.1685, 0.1666, 0.5937], ["C", 0.3359, 0.5002, 0.5953], ["C", 0.4983, 0.8306, 0.5956], ["C", 0.5025, 0.333, 0.5933], ["C", 0.6663, 0.6662, 0.5946], ["C", 0.8333, 0.9993, 0.5928], ["C", 0.6666, 0.1664, 0.5952], ["C", 0.8371, 0.4999, 0.594], ["C", 0.9988, 0.8324, 0.593], ["C", 0.0034, 0.3326, 0.5943], ["Si", 0.1662, 0.6655, 0.5527], ["Si", 0.333, 0.9993, 0.5516], ["Si", 0.167, 0.167, 0.5518], ["Si", 0.334, 0.5003, 0.5528], ["Si", 0.4991, 0.8322, 0.5528], ["Si", 0.5006, 0.3335, 0.5519], ["Si", 0.666, 0.6664, 0.5522], ["Si", 0.833, 0.9998, 0.5514], ["Si", 0.6663, 0.1667, 0.5525], ["Si", 0.8345, 0.4998, 0.5522], ["Si", 0.9997, 0.833, 0.5515], ["Si", 0.0011, 0.3337, 0.5522], ["C", 0.1667, 0.5, 0.5381], ["C", 0.3333, 0.8333, 0.5381], ["C", 0.1667, 1.0, 0.5381], ["C", 0.3333, 0.3333, 0.5381], ["C", 0.5, 0.6667, 0.5381], ["C", 0.5, 0.1667, 0.5381], ["C", 0.6667, 0.5, 0.5381], ["C", 0.8333, 0.8333, 0.5381], ["C", 0.6667, 1.0, 0.5381], ["C", 0.8333, 0.3333, 0.5381], ["C", 0.0, 0.6667, 0.5381], ["C", 0.0, 0.1667, 0.5381], ["Si", 0.1667, 0.5, 0.4961], ["Si", 0.3333, 0.8333, 0.4961], ["Si", 0.1667, 1.0, 0.4961], ["Si", 0.3333, 0.3333, 0.4961], ["Si", 0.5, 0.6667, 0.4961], ["Si", 0.5, 0.1667, 0.4961], ["Si", 0.6667, 0.5, 0.4961], ["Si", 0.8333, 0.8333, 0.4961], ["Si", 0.6667, 1.0, 0.4961], ["Si", 0.8333, 0.3333, 0.4961], ["Si", 0.0, 0.6667, 0.4961], ["Si", 0.0, 0.1667, 0.4961], ["C", 0.1667, 0.6667, 0.4821], ["C", 0.3333, 0.0, 0.4821], ["C", 0.1667, 0.1667, 0.4821], ["C", 0.3333, 0.5, 0.4821], ["C", 0.5, 0.8333, 0.4821], ["C", 0.5, 0.3333, 0.4821], ["C", 0.6667, 0.6667, 0.4821], ["C", 0.8333, 0.0, 0.4821], ["C", 0.6667, 0.1667, 0.4821], ["C", 0.8333, 0.5, 0.4821], ["C", 0.0, 0.8333, 0.4821], ["C", 0.0, 0.3333, 0.4821], ["Si", 0.1667, 0.6667, 0.4402], ["Si", 0.3333, 0.0, 0.4402], ["Si", 0.1667, 0.1667, 0.4402], ["Si", 0.3333, 0.5, 0.4402], ["Si", 0.5, 0.8333, 0.4402], ["Si", 0.5, 0.3333, 0.4402], ["Si", 0.6667, 0.6667, 0.4402], ["Si", 0.8333, 0.0, 0.4402], ["Si", 0.6667, 0.1667, 0.4402], ["Si", 0.8333, 0.5, 0.4402], ["Si", 0.0, 0.8333, 0.4402], ["Si", 0.0, 0.3333, 0.4402], ["C", 1.0, 0.5, 0.4264], ["C", 0.1667, 0.8333, 0.4264], ["C", 0.0, 0.0, 0.4264], ["C", 0.1667, 0.3333, 0.4264], ["C", 0.3333, 0.6667, 0.4264], ["C", 0.3333, 0.1667, 0.4264], ["C", 0.5, 0.5, 0.4264], ["C", 0.6667, 0.8333, 0.4264], ["C", 0.5, 1.0, 0.4264], ["C", 0.6667, 0.3333, 0.4264], ["C", 0.8333, 0.6667, 0.4264], ["C", 0.8333, 0.1667, 0.4264], ["Si", 1.0, 0.5, 0.3844], ["Si", 0.1667, 0.8333, 0.3844], ["Si", 0.0, 0.0, 0.3844], ["Si", 0.1667, 0.3333, 0.3844], ["Si", 0.3333, 0.6667, 0.3844], ["Si", 0.3333, 0.1667, 0.3844], ["Si", 0.5, 0.5, 0.3844], ["Si", 0.6667, 0.8333, 0.3844], ["Si", 0.5, 1.0, 0.3844], ["Si", 0.6667, 0.3333, 0.3844], ["Si", 0.8333, 0.6667, 0.3844], ["Si", 0.8333, 0.1667, 0.3844], ["C", 0.1667, 0.6667, 0.3704], ["C", 0.3333, 0.0, 0.3704], ["C", 0.1667, 0.1667, 0.3704], ["C", 0.3333, 0.5, 0.3704], ["C", 0.5, 0.8333, 0.3704], ["C", 0.5, 0.3333, 0.3704], ["C", 0.6667, 0.6667, 0.3704], ["C", 0.8333, 0.0, 0.3704], ["C", 0.6667, 0.1667, 0.3704], ["C", 0.8333, 0.5, 0.3704], ["C", 0.0, 0.8333, 0.3704], ["C", 0.0, 0.3333, 0.3704], ["H", 0.1667, 0.6667, 0.3467], ["H", 0.3333, 0.0, 0.3467], ["H", 0.1667, 0.1667, 0.3467], ["H", 0.3333, 0.5, 0.3467], ["H", 0.5, 0.8333, 0.3467], ["H", 0.5, 0.3333, 0.3467], ["H", 0.6667, 0.6667, 0.3467], ["H", 0.8333, 0.0, 0.3467], ["H", 0.6667, 0.1667, 0.3467], ["H", 0.8333, 0.5, 0.3467], ["H", 0.0, 0.8333, 0.3467], ["H", 0.0, 0.3333, 0.3467], ["Si", 0.0036, 0.5002, 0.9982], ["Si", 0.1638, 0.8316, 0.0004], ["Si", 0.9972, 0.0013, 0.0013], ["Si", 0.166, 0.3341, 0.9995], ["Si", 0.3345, 0.664, 0.0002], ["Si", 0.3344, 0.1668, 0.9992], ["Si", 0.5015, 0.5019, 0.0005], ["Si", 0.6655, 0.8344, 0.0012], ["Si", 0.4976, 0.999, 0.0004], ["Si", 0.6653, 0.3377, 0.9981], ["Si", 0.8332, 0.6727, 0.0005], ["Si", 0.827, 0.1643, 0.9992], ["C", 0.1678, 0.666, 0.0133], ["C", 0.3311, 0.9988, 0.0135], ["C", 0.1671, 0.1677, 0.0129], ["C", 0.3332, 0.4985, 0.0142], ["C", 0.4983, 0.8326, 0.0141], ["C", 0.5, 0.3346, 0.0136], ["C", 0.6662, 0.6683, 0.0148], ["C", 0.8308, 0.0014, 0.0146], ["C", 0.6639, 0.1698, 0.0132], ["C", 0.8355, 0.503, 0.0117], ["C", 0.0, 0.8354, 0.0145], ["C", 0.9968, 0.3313, 0.0128], ["Si", 0.1669, 0.6662, 0.0555], ["Si", 0.3328, 0.9997, 0.0556], ["Si", 0.167, 0.1671, 0.0554], ["Si", 0.3333, 0.4995, 0.0558], ["Si", 0.4994, 0.8329, 0.0559], ["Si", 0.5, 0.3334, 0.0555], ["Si", 0.6665, 0.667, 0.0562], ["Si", 0.8326, 0.0003, 0.0561], ["Si", 0.6662, 0.1677, 0.0553], ["Si", 0.8338, 0.5001, 0.0549], ["Si", 0.9999, 0.8336, 0.0561], ["Si", 0.999, 0.3327, 0.0552], ["C", 0.1667, 0.5, 0.0697], ["C", 0.3333, 0.8333, 0.0697], ["C", 0.1667, 1.0, 0.0697], ["C", 0.3333, 0.3333, 0.0697], ["C", 0.5, 0.6667, 0.0697], ["C", 0.5, 0.1667, 0.0697], ["C", 0.6667, 0.5, 0.0697], ["C", 0.8333, 0.8333, 0.0697], ["C", 0.6667, 1.0, 0.0697], ["C", 0.8333, 0.3333, 0.0697], ["C", 0.0, 0.6667, 0.0697], ["C", 0.0, 0.1667, 0.0697], ["Si", 0.1667, 0.5, 0.1117], ["Si", 0.3333, 0.8333, 0.1117], ["Si", 0.1667, 1.0, 0.1117], ["Si", 0.3333, 0.3333, 0.1117], ["Si", 0.5, 0.6667, 0.1117], ["Si", 0.5, 0.1667, 0.1117], ["Si", 0.6667, 0.5, 0.1117], ["Si", 0.8333, 0.8333, 0.1117], ["Si", 0.6667, 1.0, 0.1117], ["Si", 0.8333, 0.3333, 0.1117], ["Si", 0.0, 0.6667, 0.1117], ["Si", 0.0, 0.1667, 0.1117], ["C", 0.1667, 0.6667, 0.1257], ["C", 0.3333, 0.0, 0.1257], ["C", 0.1667, 0.1667, 0.1257], ["C", 0.3333, 0.5, 0.1257], ["C", 0.5, 0.8333, 0.1257], ["C", 0.5, 0.3333, 0.1257], ["C", 0.6667, 0.6667, 0.1257], ["C", 0.8333, 0.0, 0.1257], ["C", 0.6667, 0.1667, 0.1257], ["C", 0.8333, 0.5, 0.1257], ["C", 0.0, 0.8333, 0.1257], ["C", 0.0, 0.3333, 0.1257], ["Si", 0.1667, 0.6667, 0.1675], ["Si", 0.3333, 0.0, 0.1675], ["Si", 0.1667, 0.1667, 0.1675], ["Si", 0.3333, 0.5, 0.1675], ["Si", 0.5, 0.8333, 0.1675], ["Si", 0.5, 0.3333, 0.1675], ["Si", 0.6667, 0.6667, 0.1675], ["Si", 0.8333, 0.0, 0.1675], ["Si", 0.6667, 0.1667, 0.1675], ["Si", 0.8333, 0.5, 0.1675], ["Si", 0.0, 0.8333, 0.1675], ["Si", 0.0, 0.3333, 0.1675], ["C", 1.0, 0.5, 0.1814], ["C", 0.1667, 0.8333, 0.1814], ["C", 0.0, 0.0, 0.1814], ["C", 0.1667, 0.3333, 0.1814], ["C", 0.3333, 0.6667, 0.1814], ["C", 0.3333, 0.1667, 0.1814], ["C", 0.5, 0.5, 0.1814], ["C", 0.6667, 0.8333, 0.1814], ["C", 0.5, 1.0, 0.1814], ["C", 0.6667, 0.3333, 0.1814], ["C", 0.8333, 0.6667, 0.1814], ["C", 0.8333, 0.1667, 0.1814], ["Si", 1.0, 0.5, 0.2234], ["Si", 0.1667, 0.8333, 0.2234], ["Si", 0.0, 0.0, 0.2234], ["Si", 0.1667, 0.3333, 0.2234], ["Si", 0.3333, 0.6667, 0.2234], ["Si", 0.3333, 0.1667, 0.2234], ["Si", 0.5, 0.5, 0.2234], ["Si", 0.6667, 0.8333, 0.2234], ["Si", 0.5, 1.0, 0.2234], ["Si", 0.6667, 0.3333, 0.2234], ["Si", 0.8333, 0.6667, 0.2234], ["Si", 0.8333, 0.1667, 0.2234], ["C", 0.1667, 0.6667, 0.2374], ["C", 0.3333, 0.0, 0.2374], ["C", 0.1667, 0.1667, 0.2374], ["C", 0.3333, 0.5, 0.2374], ["C", 0.5, 0.8333, 0.2374], ["C", 0.5, 0.3333, 0.2374], ["C", 0.6667, 0.6667, 0.2374], ["C", 0.8333, 0.0, 0.2374], ["C", 0.6667, 0.1667, 0.2374], ["C", 0.8333, 0.5, 0.2374], ["C", 0.0, 0.8333, 0.2374], ["C", 0.0, 0.3333, 0.2374], ["H", 0.1667, 0.6667, 0.2611], ["H", 0.3333, 0.0, 0.2611], ["H", 0.1667, 0.1667, 0.2611], ["H", 0.3333, 0.5, 0.2611], ["H", 0.5, 0.8333, 0.2611], ["H", 0.5, 0.3333, 0.2611], ["H", 0.6667, 0.6667, 0.2611], ["H", 0.8333, 0.0, 0.2611], ["H", 0.6667, 0.1667, 0.2611], ["H", 0.8333, 0.5, 0.2611], ["H", 0.0, 0.8333, 0.2611], ["H", 0.0, 0.3333, 0.2611], ["O", 0.4706, 0.0513, 0.7044], ["Zr", 0.536, 0.9812, 0.8263], ["O", 0.8478, 0.1619, 0.6432], ["Zr", 0.3435, 0.3283, 0.6729], ["O", 0.9825, 0.5403, 0.7593], ["Ti", 0.8816, 0.312, 0.675], ["O", 0.6765, 0.6893, 0.9185], ["O", 0.2729, 0.0413, 0.7478], ["O", 0.0792, 0.3529, 0.9047], ["O", 0.1969, 0.662, 0.9165], ["O", 0.7028, 0.1692, 0.8143], ["O", 0.146, 0.8641, 0.6967], ["Zr", 0.8342, 0.3278, 0.7894], ["O", 0.9764, 0.8224, 0.7447], ["O", 0.3423, 0.1654, 0.6423], ["O", 0.5171, 0.5188, 0.964], ["Zr", 0.2205, 0.3335, 0.8812], ["Zr", 0.329, 0.0036, 0.6715], ["O", 0.3484, 0.5027, 0.9138], ["O", 0.9088, 0.8913, 0.6921], ["O", 0.3429, 0.6455, 0.9635], ["O", 0.9901, 0.1216, 0.8117], ["O", 0.9753, 0.9936, 0.9654], ["O", 0.511, 0.2894, 0.7635], ["O", 0.7261, 0.1973, 0.7502], ["O", 0.7599, 0.3437, 0.6969], ["O", 0.5502, 0.5576, 0.8055], ["O", 0.1346, 0.9759, 0.8013], ["Ti", 0.6514, 0.0188, 0.9383], ["O", 0.5861, 0.3965, 0.9096], ["O", 0.5111, 0.482, 0.6451], ["O", 0.2269, 0.5252, 0.778], ["O", 0.993, 0.2906, 0.7649], ["O", 0.8111, 0.8967, 0.8553], ["Ti", 0.9832, 0.9731, 0.834], ["O", 0.9963, 0.4703, 0.647], ["O", 0.3011, 0.1927, 0.901], ["O", 0.1665, 0.3485, 0.9633], ["O", 0.663, 0.8358, 0.9642], ["O", 0.0427, 0.1075, 0.7352], ["Ti", 0.7779, 0.7477, 0.7235], ["O", 0.8556, 0.7886, 0.8099], ["O", 0.8341, 0.667, 0.6431], ["O", 0.2671, 0.2767, 0.7889], ["O", 0.2502, 0.9085, 0.9064], ["O", 0.3115, 0.6499, 0.6472], ["Zr", 0.9399, 0.6997, 0.7811], ["O", 0.0077, 0.4096, 0.8157], ["Ti", 0.311, 0.1339, 0.7826], ["Zr", 0.5823, 0.2292, 0.7245], ["Ti", 0.0874, 0.7405, 0.9281], ["O", 0.5014, 0.9953, 0.9642], ["O", 0.0796, 0.7018, 0.8132], ["Zr", 0.2042, 0.599, 0.8205], ["O", 0.3476, 0.168, 0.9634], ["O", 0.7886, 0.9709, 0.9153], ["O", 0.6137, 0.8546, 0.8095], ["Ti", 0.3602, 0.822, 0.8876], ["O", 0.0263, 0.5032, 0.9617], ["O", 0.1854, 0.3342, 0.6455], ["O", 0.2118, 0.63, 0.7147], ["O", 0.8804, 0.6235, 0.6943], ["Ti", 0.1201, 0.9997, 0.7238], ["O", 0.0937, 0.8955, 0.8548], ["O", 0.8957, 0.5925, 0.9176], ["O", 0.7991, 0.1454, 0.9631], ["O", 0.8237, 0.1095, 0.6948], ["O", 0.6544, 0.6351, 0.6954], ["Ti", 0.8455, 0.8675, 0.9393], ["O", 0.2758, 0.6768, 0.8621], ["Ti", 0.1123, 0.4969, 0.745], ["O", 0.9912, 0.997, 0.6425], ["O", 0.2461, 0.1325, 0.6937], ["Ti", 0.6641, 0.736, 0.825], ["Ti", 0.2098, 0.536, 0.6807], ["O", 0.504, 0.8082, 0.9155], ["Ti", 0.1499, 0.0041, 0.8904], ["O", 0.0887, 0.1189, 0.8671], ["Ti", 0.7212, 0.5314, 0.9331], ["Ti", 0.6115, 0.4715, 0.7811], ["Ti", 0.6955, 0.4996, 0.6748], ["Ti", 0.9847, 0.7826, 0.6723], ["O", 0.5716, 0.6668, 0.8612], ["O", 0.5306, 0.3555, 0.6958], ["O", 0.4041, 0.0758, 0.8081], ["Zr", 0.4765, 0.2049, 0.9286], ["O", 0.6863, 0.3617, 0.6444], ["O", 0.0309, 0.3797, 0.7008], ["O", 0.728, 0.6065, 0.7545], ["O", 0.0014, 0.8804, 0.9149], ["O", 0.4733, 0.9923, 0.6441], ["O", 0.2207, 0.4055, 0.8384], ["Ti", 0.8408, 0.9913, 0.6646], ["Ti", 0.4845, 0.6386, 0.9378], ["O", 0.1528, 0.8386, 0.6433], ["O", 0.6878, 0.857, 0.6446], ["Ti", 0.6591, 0.8272, 0.8842], ["O", 0.3417, 0.8136, 0.8085], ["O", 0.739, 0.8818, 0.7391], ["Zr", 0.8519, 0.0977, 0.7383], ["O", 0.6589, 0.3532, 0.9611], ["O", 0.366, 0.9573, 0.8568], ["O", 0.7723, 0.4814, 0.7984], ["O", 0.3156, 0.468, 0.6966], ["Ti", 0.1208, 0.305, 0.8011], ["O", 0.5941, 0.1142, 0.914], ["Ti", 0.23, 0.8985, 0.8247], ["O", 0.5648, 0.9165, 0.8674], ["O", 0.827, 0.6909, 0.9642], ["O", 0.1472, 0.8175, 0.9643], ["Ti", 0.1562, 0.4754, 0.937]]}, "definitions": "The barrier for holes is the channel's valence edge less the insulator's, and that for electrons is the insulator's conduction edge less the channel's. By our own rule, the glass's valence edge passes over one filled level for every 20 anions, which in oxides usually puts it 0.2 to 0.7 eV under the highest, and with nitrogen can put it further. Its conduction edge passes over up to as many empty levels that are spread over fewer than ten atoms.", "run_times": ["r²SCAN and HSE06 on the channel's crystal (8 atoms): 8 s on 16 vCPUs (Intel Xeon).", "melt, quench and vibrations of the glass with PET-MAD, 6 runs (102 atoms): 931 to 2,815 s each on 4 vCPUs (AMD EPYC, Intel Xeon).", "r²SCAN relaxation of the glass in the DFT code, 6 runs (102 atoms): 165 to 732 s each on 16 vCPUs (AMD EPYC, Intel Xeon).", "levels of the glass in the DFT code, once with HSE06 and twice with dielectric-dependent PBE0, 6 runs (102 atoms): 257 to 531 s each on 16 vCPUs (AMD EPYC, Intel Xeon).", "melt and quench of the insulator on the channel with PET-MAD, 10 runs (279 atoms): 669 to 2,172 s each on 16 vCPUs (AMD EPYC, Intel Xeon).", "r²SCAN relaxation of the stack in the DFT code, 10 runs (375 atoms): 197 to 633 s each on 16 vCPUs (AMD EPYC, Intel Xeon)."]}